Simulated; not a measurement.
{"formula": "MgMoO4", "space_group": "C2/m", "property": "relaxed structure and ground state", "method": {"name": "PBEsol", "program": "VASP 6.6.1", "in_general": "The crystal is relaxed with density functional theory in VASP, a plane-wave PAW code, using PBEsol, a GGA functional, with spin. DFT starts from a learned potential's guess (PET-MAD or PET-OMat) where that lies near the starting structure, and from the starting structure too where the guess goes far. A few collinear magnetic orders are tried wherever a moment survives, and the relaxation keeps the starting symmetry unless such an order lowers it. All this is at 0 K, for perfectly ordered crystals, without zero-point energy, spin–orbit coupling, a Hubbard U or long-range dispersion forces. VASP gives the energies, forces and stresses, and our own optimiser moves the atoms and the cell, with the stress corrected for the finite cutoff."}, "values": {"volume_Å3_per_atom": 13.43, "density_g_per_cm3": 3.8, "formation_energy_eV_per_atom": -2.338, "band_gap_eV": 3.71, "least_direct_gap_eV": 3.74, "magnetic_order": "none"}, "structure": {"cell": {"a": 10.297, "b": 9.291, "c": 7.047, "beta": 107.03}, "sites": [["Mg", "4g", 0, 0.1792, 0], ["Mg", "4i", 0.2014, 0, 0.3582], ["Mo", "4h", 0, 0.2494, 0.5], ["Mo", "4i", 0.2697, 0, 0.9052], ["O", "4i", 0.1404, 0, 0.0392], ["O", "4i", 0.1997, 0, 0.6457], ["O", "8j", 0.0421, 0.1525, 0.3039], ["O", "8j", 0.1342, 0.3444, 0.0278], ["O", "8j", 0.1414, 0.3556, 0.6085]], "relaxed_in": "PBEsol", "starting_structure": "a measured one from the Crystallography Open Database", "before_relaxation": {"space_group": "C2/m", "cell": {"a": 10.157, "b": 9.246, "c": 7.03, "beta": 105.9}, "sites": [["Mg", "4g", 0, 0.1766, 0], ["Mg", "4i", 0.1986, 0, 0.3593], ["Mo", "4h", 0, 0.2534, 0.5], ["Mo", "4i", 0.2712, 0, 0.9047], ["O", "4i", 0.1393, 0, 0.0383], ["O", "4i", 0.2003, 0, 0.6318], ["O", "8j", 0.0387, 0.1513, 0.3036], ["O", "8j", 0.1309, 0.3482, 0.0225], ["O", "8j", 0.1342, 0.3573, 0.6113]]}}, "measured": ["Measured at 293 K: a = 10.157 Å, b = 9.246 Å, c = 7.030 Å and β = 105.90° (Gemmi et al., Journal of Applied Crystallography, 2015; COD 2300504). The relaxed volume is 1.5% larger. In the measured cell, the relaxed fractional coordinates put every atom within 0.10 Å of its measured place."], "notes_on_the_results": {"notes": ["Relaxed MgMoO₄: space group C2/m, 24 atoms in the primitive cell, 13.43 Å³ per atom, 3.80 g/cm³", "Neighbours: Mg1 and Mg2 have 6 O at 2.03 to 2.17 Å [MgO₆ octahedron, angles 80 to 99°]. Mo1 and Mo2 have 4 O at 1.74 to 1.84 Å [MoO₄ tetrahedron, angles 105 to 120°]. O1 has 1 Mo at 1.84 Å and 3 Mg (1 at 2.15 and 2 at 2.17 Å). O2, O4 and O5 have 1 Mo at 1.74 to 1.76 Å and 1 Mg at 2.03 to 2.06 Å. O3 has 1 Mo at 1.80 Å and 2 Mg at 2.07 and 2.12 Å. The shortest Mg–Mg distance is 3.22 Å and Mg–Mo 3.45 Å.", "Formation energy: −2.338 eV per atom, from hcp Mg (space group P6_3/mmc), bcc Mo (space group Im-3m) and O₂ molecules.", "Magnetism: no moments survive from a start with parallel spins.", "Band gap (PBEsol): 3.71 eV, indirect, from the zone-boundary point k = (1, 0, 0) to Γ. The least direct gap is 3.74 eV, at Γ. Here k is in the reciprocal axes of the conventional cell."]}, "run_times": {"this_calculation": ["VASP, PBEsol single point, 2 runs (24 atoms): 73 s (18 k-points, spin-polarised, light settings) and 2.6 min (75 k-points) on 32 vCPUs (AMD EPYC).", "The learned potential PET-OMat, finite-difference Hessian to precondition DFT's relaxation (24 atoms): 16 s on 4 vCPUs (Intel Xeon).", "VASP, PBEsol relaxation (24 atoms, 18 k-points, 5 steps): 3.0 min on 32 vCPUs (AMD EPYC).", "VASP, PBEsol single point with band energies (24 atoms, 36 k-points, bands at 131 k-points): 6.3 min on 32 vCPUs (AMD EPYC).", "Together these used 7.0 vCPU-hours."]}}